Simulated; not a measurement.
{"series": "Core levels after a step on amorphous InGaZnO₄ with 6.9 OH per nm²: first TiL₄ binds at O–H and loses L as HL; and in this step H₂O replaces the grafted group's L with OH, releasing HL", "what_changes": "the ligand L", "about": "These values are gathered from the members' own records, and the series may have further members that aren't given here. A pair of members is compared in the methods that have both. The methods disagree on it if two put it in opposite orders, each by more than any stated margin, and it's otherwise too close to tell if one is within that margin. Signs are counted likewise. A percentage is null where the mean size is within the margin. Agreement between methods doesn't show that they're right.", "quantities": [{"quantity": "Ti 2p3/2 binding energy from the clean face's vacuum level, in eV", "methods_and_checks": ["Plane-wave PAW DFT in VASP 6.6.1, as the difference of total energies with and without a core hole, corrected on a surface for the hole's periodic images. Each functional takes the same structure, which r²SCAN+rVV10 in our DFT code relaxed, mostly from a learned potential's proposal. Each element's binding energies are tied to one measured line, so the functionals' agreement on their size shows little, and it's their changes between members that test them. The runs have a frozen core, and on our test molecules r²SCAN's 2p shifts of Al, Si, P and S were on average 6 to 7% larger than all-electron PySCF's, by up to 0.6 eV, and some metals' were off by as large a share or more. A small shift whose initial- and final-state parts nearly cancel can be off by a larger one. A member with unlike atoms of an element gives the sort that its note names. Unless the quantity names an element, that atom can be of another element from one member to the next, as the one that binds comes first. Outside metals each face has its own zero, its vacuum level, so a change of binding energy between faces includes that of their potentials, and spectra wouldn't show it as it stands. Members can differ in their site and coverage, and their own records have the known errors."], "members": [{"member": "Cl", "note": "2p3/2 of Ti in Cl2HOTi, bonded to O and 2 Cl, and to 2 O of the surface; its own record has a doubt; its sort is unchecked against measurements. Its energy was slow to settle, probably as electrons drifted into a level that the hole pulls down, so every functional's value may include some or all of that transfer. Its values, but for PBEsol's, are from a second start, which stops sooner, with less transfer of electrons, and where a transfer is real the first may be the better.", "HSE06": 462.95, "PBEsol": 462.27}, {"member": "NMe₂", "note": "2p3/2 of Ti in C4H13N2OTi, bonded to O and 2 N, and to 2 O of the surface; its sort is unchecked against measurements", "r²SCAN": 461.48, "HSE06": 461.6, "PBEsol": 461.14}, {"member": "OiPr", "note": "2p3/2 of Ti in C6H15O3Ti, bonded to 3 O, and to 2 O of the surface; its sort is unchecked against measurements", "r²SCAN": 462.23, "HSE06": 462.47, "PBEsol": 461.82}]}, {"quantity": "O 1s binding energy from the clean face's vacuum level, in eV", "methods_and_checks": ["Plane-wave PAW DFT in VASP 6.6.1, as the difference of total energies with and without a core hole, corrected on a surface for the hole's periodic images. Each functional takes the same structure, which r²SCAN+rVV10 in our DFT code relaxed, mostly from a learned potential's proposal. Each element's binding energies are tied to one measured line, so the functionals' agreement on their size shows little, and it's their changes between members that test them. The runs have a frozen core, and on our test molecules r²SCAN's 2p shifts of Al, Si, P and S were on average 6 to 7% larger than all-electron PySCF's, by up to 0.6 eV, and some metals' were off by as large a share or more. A small shift whose initial- and final-state parts nearly cancel can be off by a larger one. A member with unlike atoms of an element gives the sort that its note names. Unless the quantity names an element, that atom can be of another element from one member to the next, as the one that binds comes first. Outside metals each face has its own zero, its vacuum level, so a change of binding energy between faces includes that of their potentials, and spectra wouldn't show it as it stands. Members can differ in their site and coverage, and their own records have the known errors."], "members": [{"member": "Cl", "note": "1s of O in Cl2HOTi, bonded to H and Ti, and to Ga of the surface; its sort is unchecked against measurements", "r²SCAN": 537.31, "HSE06": 537.36, "PBEsol": 537.23}, {"member": "NMe₂", "note": "1s of O in C4H13N2OTi, bonded to H and Ti; its sort is unchecked against measurements", "r²SCAN": 535.45, "HSE06": 535.46, "PBEsol": 535.43}, {"member": "OiPr", "note": "1s of O in C6H15O3Ti, bonded to C and Ti, and to Ga of the surface; its sort is unchecked against measurements", "r²SCAN": 536.52, "HSE06": 536.57, "PBEsol": 536.56}], "agreement": {"margin": 0.1, "all methods": {"on_each_member's_sign": {"agree": 3, "disagree": 0}, "on_each_pair's_order": {"agree": 3, "disagree": 0}}, "HSE06 against r²SCAN": {"on_each_member's_sign": {"agree": 3, "disagree": 0}, "on_each_pair's_order": {"agree": 3, "disagree": 0}, "mean_difference": 0.0367, "mean_absolute_difference_as_percent_of_the_mean_size": 0.0, "mean_absolute_difference_in_changes_between_members_as_percent_of_their_mean_size": 2.2}, "PBEsol against r²SCAN": {"on_each_member's_sign": {"agree": 3, "disagree": 0}, "on_each_pair's_order": {"agree": 3, "disagree": 0}, "mean_difference": -0.02, "mean_absolute_difference_as_percent_of_the_mean_size": 0.0, "mean_absolute_difference_in_changes_between_members_as_percent_of_their_mean_size": 6.5}}}, {"quantity": "shift from the substrate's own line, of a surface atom that the species has changed, in eV", "methods_and_checks": ["Plane-wave PAW DFT in VASP 6.6.1, as the difference of total energies with and without a core hole, corrected on a surface for the hole's periodic images. Each functional takes the same structure, which r²SCAN+rVV10 in our DFT code relaxed, mostly from a learned potential's proposal. Each element's binding energies are tied to one measured line, so the functionals' agreement on their size shows little, and it's their changes between members that test them. The runs have a frozen core, and on our test molecules r²SCAN's 2p shifts of Al, Si, P and S were on average 6 to 7% larger than all-electron PySCF's, by up to 0.6 eV, and some metals' were off by as large a share or more. A small shift whose initial- and final-state parts nearly cancel can be off by a larger one. A member with unlike atoms of an element gives the sort that its note names. Unless the quantity names an element, that atom can be of another element from one member to the next, as the one that binds comes first. Outside metals each face has its own zero, its vacuum level, so a change of binding energy between faces includes that of their potentials, and spectra wouldn't show it as it stands. Members can differ in their site and coverage, and their own records have the known errors."], "members": [{"member": "Cl", "note": "1s of surface O bonded to Ga, and to Ti of the species; its sort is unchecked against measurements", "r²SCAN": 1.19, "HSE06": 1.25, "PBEsol": 1.11}, {"member": "NMe₂", "note": "1s of surface O bonded to Zn and Ga, and to Ti of the species; its sort is unchecked against measurements", "r²SCAN": 0.07, "HSE06": 0.07, "PBEsol": 0.11}, {"member": "OiPr", "note": "1s of surface O bonded to Ga, and to Ti of the species; its sort is unchecked against measurements", "r²SCAN": 0.6, "HSE06": 0.65, "PBEsol": 0.54}], "agreement": {"margin": 0.1, "all methods": {"on_each_member's_sign": {"agree": 2, "disagree": 0, "too_close_to_tell": 1}, "on_each_pair's_order": {"agree": 3, "disagree": 0}}, "HSE06 against r²SCAN": {"on_each_member's_sign": {"agree": 2, "disagree": 0, "too_close_to_tell": 1}, "on_each_pair's_order": {"agree": 3, "disagree": 0}, "mean_difference": 0.0367, "mean_absolute_difference_as_percent_of_the_mean_size": 5.9, "mean_absolute_difference_in_changes_between_members_as_percent_of_their_mean_size": 5.4}, "PBEsol against r²SCAN": {"on_each_member's_sign": {"agree": 2, "disagree": 0, "too_close_to_tell": 1}, "on_each_pair's_order": {"agree": 3, "disagree": 0}, "mean_difference": -0.0333, "mean_absolute_difference_as_percent_of_the_mean_size": 9.7, "mean_absolute_difference_in_changes_between_members_as_percent_of_their_mean_size": 10.7}}}, {"quantity": "C 1s binding energy from the clean face's vacuum level, in eV", "methods_and_checks": ["Plane-wave PAW DFT in VASP 6.6.1, as the difference of total energies with and without a core hole, corrected on a surface for the hole's periodic images. Each functional takes the same structure, which r²SCAN+rVV10 in our DFT code relaxed, mostly from a learned potential's proposal. Each element's binding energies are tied to one measured line, so the functionals' agreement on their size shows little, and it's their changes between members that test them. The runs have a frozen core, and on our test molecules r²SCAN's 2p shifts of Al, Si, P and S were on average 6 to 7% larger than all-electron PySCF's, by up to 0.6 eV, and some metals' were off by as large a share or more. A small shift whose initial- and final-state parts nearly cancel can be off by a larger one. A member with unlike atoms of an element gives the sort that its note names. Unless the quantity names an element, that atom can be of another element from one member to the next, as the one that binds comes first. Outside metals each face has its own zero, its vacuum level, so a change of binding energy between faces includes that of their potentials, and spectra wouldn't show it as it stands. Members can differ in their site and coverage, and their own records have the known errors."], "members": [{"member": "NMe₂", "note": "1s of C in C4H13N2OTi, bonded to 3 H and N; its sort is unchecked against measurements", "r²SCAN": 290.48, "HSE06": 290.55, "PBEsol": 290.42}, {"member": "OiPr", "note": "1s of C in C6H15O3Ti, bonded to H, O and 2 C; its sort is unchecked against measurements", "r²SCAN": 291.39, "HSE06": 291.48, "PBEsol": 291.36}], "agreement": {"margin": 0.1, "all methods": {"on_each_member's_sign": {"agree": 2, "disagree": 0}, "on_each_pair's_order": {"agree": 1, "disagree": 0}}, "HSE06 against r²SCAN": {"on_each_member's_sign": {"agree": 2, "disagree": 0}, "on_each_pair's_order": {"agree": 1, "disagree": 0}, "mean_difference": 0.08, "mean_absolute_difference_as_percent_of_the_mean_size": 0.0, "mean_absolute_difference_in_changes_between_members_as_percent_of_their_mean_size": 2.2}, "PBEsol against r²SCAN": {"on_each_member's_sign": {"agree": 2, "disagree": 0}, "on_each_pair's_order": {"agree": 1, "disagree": 0}, "mean_difference": -0.045, "mean_absolute_difference_as_percent_of_the_mean_size": 0.0, "mean_absolute_difference_in_changes_between_members_as_percent_of_their_mean_size": 3.3}}}]}